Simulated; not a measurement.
{"formula": "RbCdMnBr5", "space_group": "C2/c", "property": "electric field gradients and quadrupole couplings", "method": {"name": "r²SCAN+U+rVV10 (U = 1.7 eV on Mn)", "program": "dft", "known_error": "In our tests on 74 crystals, none a known magnet or with a U, 83 quadrupole couplings lay typically 10% from the measured ones, but small ones can be far off, and in four salts with nearly degenerate d orbitals Fe's Mössbauer splittings were mostly 1.6 to 3 times too large."}, "notes": ["The gradients are for atoms at rest. Vzz is the tensor's principal value of largest size. A coupling is the size of eQVzz/h, for the isotope's tabulated quadrupole moment Q (Stone, IAEA, INDC(NDS)-0833, 2021). A site's number counts its element's sites in the structure's order.", "The gradients are those of the magnetic state, whose order, uneven filling of the orbitals or slight distortion can give a site a gradient or an asymmetry that the structure's symmetry forbids. Where it makes a site's atoms differ, the largest is given. An NQR line leaves out the hyperfine field of that order, which would split it.", "The remaining notes are on the crystal's structure and ground state.", "In our tests on five chlorides and bromides, the gap in r²SCAN with a U was up to 1.5 eV too narrow.", "r²SCAN+U+rVV10 can choose the wrong magnetic order, or give one to a crystal that really has none."], "values": {"sites": {"Rb": {"Vzz_1e21_V_per_m2": 3.56, "asymmetry": 0.34, "isotope": "87Rb", "quadrupole_coupling_size_MHz": 11.5, "highest_NQR_line_MHz": 5.85}, "Cd": {"Vzz_1e21_V_per_m2": -7.97, "asymmetry": 0.45}, "Mn": {"Vzz_1e21_V_per_m2": -1.5, "asymmetry": 0.8, "isotope": "55Mn", "quadrupole_coupling_size_MHz": 11.9, "highest_NQR_line_MHz": 3.26}, "Br1": {"Vzz_1e21_V_per_m2": 26.3, "asymmetry": 0.6, "Vzz_axis": "along c", "isotope": "79Br", "quadrupole_coupling_size_MHz": 197, "highest_NQR_line_MHz": 104}, "Br2": {"Vzz_1e21_V_per_m2": 16.9, "asymmetry": 0.59, "Vzz_axis": "at 29° to its shortest bond (to Mn)", "isotope": "79Br", "quadrupole_coupling_size_MHz": 126, "highest_NQR_line_MHz": 66.8}, "Br3": {"Vzz_1e21_V_per_m2": 17.5, "asymmetry": 0.45, "Vzz_axis": "at 20° to its shortest bond (to Mn)", "isotope": "79Br", "quadrupole_coupling_size_MHz": 131, "highest_NQR_line_MHz": 67.5}}}, "structure": {"cell": {"a": 9.227, "b": 12.519, "c": 9.769, "beta": 111.11}, "sites": [["Rb", "4e", 0, 0.3525, 0.25], ["Cd", "4a", 0, 0, 0], ["Mn", "4e", 0, 0.685, 0.25], ["Br", "4e", 0, 0.0821, 0.25], ["Br", "8f", 0.1205, 0.2025, 0.6079], ["Br", "8f", 0.1871, 0.4278, 0.9516]], "relaxed_in": "r²SCAN+U+rVV10 (U = 1.7 eV on Mn)", "starting_structure": "a calculated one from the Alexandria database"}, "ground_state": {"method": "r²SCAN+U+rVV10", "program": "dft", "energy_above_hull_meV_per_atom": 60, "magnetic_order": "antiferromagnetic"}, "notes_on_the_results": {"notes": ["By Löwdin's projections, Br1's p orbital along the axis of Vzz holds 1.76 electrons, and the two across it 1.94 each on average; Br2's p orbital along the axis of Vzz holds 1.81 electrons, and the two across it 1.92 each on average; Br3's p orbital along the axis of Vzz holds 1.80 electrons, and the two across it 1.93 each on average. These counts move charge from anions to cations, so they compare only between sites with like neighbours, and to about 0.03 electron. In our tests an imbalance of under 0.2 electron followed the gradient poorly."]}, "run_times": {"this_property": ["r²SCAN+U+rVV10 single point with electric field gradients (32 atoms, 48 k-points, spin-polarised): 83 s on 16 vCPUs (Intel Xeon).", "r²SCAN+U+rVV10 single point (32 atoms, 48 k-points, spin-polarised): 2.0 min on 16 vCPUs (Intel Xeon).", "Together these used 54 vCPU-minutes."]}}